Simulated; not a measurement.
{"formula": "Sc3TaMn8", "space_group": "P1", "property": "Bader charges", "method": {"name": "r²SCAN, with Bader's analysis of the density", "program": "our DFT code", "known_error": "In our tests on over 100 crystals, our DFT code's and VASP's mean charges of an element differed by 0.01 e in the median, and by about 0.3 e at most, in perchlorates, where our DFT code's match a calculation with all the electrons."}, "notes": ["Sites are numbered by element in the order of the structure's list, and are given only where an element's atoms differ by 0.05 e or more.", "A Bader charge is not an oxidation state: in a salt it's usually smaller, and in an alloy it also counts how the atoms share the space.", "Our own script averages the atoms' charges, and gives any maximum of the density on a bond between two like atoms of a non-metal or metalloid to those atoms.", "Electrons between the atoms, as in an electride, count as an atom's unless the density has a maximum there.", "The values leave out spin–orbit coupling.", "The remaining notes are on the crystal's structure and ground state.", "r²SCAN can give a metal moments that are too large, or that the real one lacks, and can choose the wrong order.", "r²SCAN's large moments on Mn made several metals' volumes over 5% too large in our tests."], "values": {"mean_charges_e": {"Sc": 1.45, "Ta": 0.27, "Mn": -0.58}, "charges_of_unlike_sites_e": {"Sc1": 1.48, "Sc2": 1.42, "Sc3": 1.44, "Mn1": -0.6, "Mn2": -0.55, "Mn3": -0.55, "Mn4": -0.44, "Mn5": -0.59, "Mn6": -0.61, "Mn7": -0.55, "Mn8": -0.73}, "mean_basin_volumes_Å3": {"Sc": 11.5, "Ta": 20.0, "Mn": 17.0}}, "structure": {"cell": {"a": 5.089, "b": 5.131, "c": 8.854, "alpha": 74.25, "beta": 73.53, "gamma": 60.49}, "sites": [["Sc", "1a", 0, 0, 0], ["Sc", "1a", 0.1519, 0.131, 0.6207], ["Sc", "1a", 0.5292, 0.5049, 0.4909], ["Ta", "1a", 0.6209, 0.6263, 0.1244], ["Mn", "1a", 0.069, 0.5663, 0.8168], ["Mn", "1a", 0.076, 0.0671, 0.3025], ["Mn", "1a", 0.0803, 0.5663, 0.303], ["Mn", "1a", 0.3126, 0.3143, 0.0597], ["Mn", "1a", 0.5744, 0.0634, 0.8152], ["Mn", "1a", 0.5736, 0.5672, 0.8157], ["Mn", "1a", 0.5809, 0.0631, 0.303], ["Mn", "1a", 0.8469, 0.8159, 0.5597]], "relaxed_in": "r²SCAN", "starting_structure": "a calculated one from the Alexandria database"}, "ground_state": {"method": "r²SCAN", "program": "our DFT code", "energy_above_hull_meV_per_atom": 55, "magnetic_order": "ferrimagnetic"}, "notes_on_the_results": {"notes": ["The remaining notes are on the crystal's structure and ground state.", "The crystal's relaxation began in space group R3m with 12 atoms in the primitive cell, and didn't keep that symmetry."]}, "run_times": {"this_property": ["Our DFT code, r²SCAN single point with Bader charges (12 atoms, 500 k-points, spin-polarised): 2.9 min on 16 vCPUs (AMD EPYC)."]}}